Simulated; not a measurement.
{"formula": "NiAgIn4", "space_group": "P4/mmm", "property": "electric field gradients and quadrupole couplings", "method": {"name": "r²SCAN", "program": "our DFT code", "known_error": "In our tests on 74 crystals, 83 quadrupole couplings of various elements lay typically 10% from the measured ones, and within 25% four times in five, though small ones can be far off."}, "notes": ["The gradients are for atoms at rest. Vzz is the tensor's principal value of largest size. A coupling is the size of eQVzz/h, for the isotope's tabulated quadrupole moment Q (Stone, IAEA, INDC(NDS)-0833, 2021).", "Spin–orbit coupling is left out, which can move the gradients at and beside In. In our tests it moved some heavy elements' by next to nothing, and Bi's in Bi₂Se₃ by over half.", "The gradient at Ni is less sure than the known error says. In our repeats of gradients over 0.3 × 10²¹ V/m² that passed our other checks, our DFT code's and VASP's sizes differed by over a quarter at 17 of 48 sites of Ni and 12 of 44 of Ir, against 4% of all others."], "caution": "Some of these results are doubtful; see the notes after them.", "structure": {"cell": {"a": 4.442, "c": 6.573}, "sites": [["Ni", "1a", 0, 0, 0], ["Ag", "1d", 0.5, 0.5, 0.5], ["In", "4i", 0, 0.5, 0.2293]], "relaxed_in": "r²SCAN", "starting_structure": "a calculated one from the Alexandria database"}, "values": {"sites": {"Ni": {"Vzz_1e21_V_per_m2": 0.65, "asymmetry": 0.0, "isotope": "61Ni", "quadrupole_coupling_size_MHz": 2.54, "highest_NQR_line_MHz": 1.27}, "Ag": {"Vzz_1e21_V_per_m2": -1.66, "asymmetry": 0.0}, "In": {"Vzz_1e21_V_per_m2": -5.81, "asymmetry": 0.67, "Vzz_axis": "at right angles to c", "isotope": "115In", "quadrupole_coupling_size_MHz": 109, "highest_NQR_line_MHz": 17.4}}}, "ground_state": {"method": "r²SCAN", "program": "our DFT code", "energy_above_hull_meV_per_atom": 9, "magnetic_order": "none"}, "notes_on_the_results": {"notes": ["By Löwdin's projections, In's p orbital along the axis of Vzz holds 0.73 electrons, and the two across it 0.68 each on average. These counts move charge from anions to cations, so they compare only between sites with like neighbours, and to about 0.03 electron. In our tests an imbalance of under 0.2 electron followed the gradient poorly.", "At Ni and Ag, a coarser mesh of k-points may change the gradient by up to a quarter, or by 0.04 × 10²¹ V/m² where it is small."]}, "run_times": {"this_property": ["Our DFT code, r²SCAN single point with electric field gradients (6 atoms, 3,042 k-points): 13 s on 16 vCPUs (AMD EPYC).", "Our DFT code, r²SCAN single point with electric field gradients (6 atoms, 1,372 k-points): 22 s on 4 vCPUs (AMD EPYC).", "Our DFT code, r²SCAN single point (6 atoms, 640 k-points): 18 s on 4 vCPUs (AMD EPYC).", "Together these used 6.1 vCPU-minutes."]}}